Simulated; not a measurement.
{"property": "XPS core-level shifts at a defect", "host": "wurtzite AlN", "formula": "AlN", "space_group": "P6_3mc", "defect": "Ga on a site of Al next to an interstitial H", "symbol": "Ga_Al–H_i(+1)", "charge": 1, "series": ["Core-level shifts of Ga in wurtzite AlN", "Core-level shifts of the host's atoms around a guest on a site of Al next to an interstitial H in wurtzite AlN"], "method": "Every value is calculated by DFT, and not measured, in the plane-wave PAW program VASP 6.6.1. The cell has 160 sites, on a lattice from r²SCAN in our DFT code, with one mean-value k-point, a cutoff of 410 eV, a finer grid for the density than usual and the PAW files Al_GW, Ga_d_GW, H and N. The start is the lowest state of this charge in an earlier search of many sites, shapes and spins, in r²SCAN and HSE06. Its relaxation is in the meta-GGA r²SCAN, as a closed shell. That state's bonds, charges and core levels are used to choose at most three atoms, within 5.5 Å of the defect. On that structure, r²SCAN, the screened hybrid HSE06 and the GGA PBEsol give each one's binding energy as the difference of two total energies (ΔSCF), without and with a whole core hole. Its electron leaves the cell, the valence electrons relax, and the atoms and the other core electrons are held. The hole has no spin, and there is no spin–orbit coupling. Such an energy holds a constant of the PAW file, so only its shift is given, from a reference in the same supercell. Our own code aligns each cell with the perfect one by its far atoms' core levels, and takes out the potential of a charged defect's images, as Kumagai and Oba's point charges (Phys. Rev. B 89, 195205) in the crystal's calculated static permittivity. Bader charges are from critic2, with the smooth valence density summed in the whole density's basins, so they can differ from all-electron ones. The warm-ups start from neutral atoms' density, which in a charged cell draws a harmless warning from VASP's mixer (BRMIX).", "definitions": "A positive shift is to a higher binding energy. It's that between two peaks of one sample, with one Fermi level, in the limit of few defects. A defect that moves the Fermi level also moves all the peaks together, which isn't counted. A charged defect's own potential is counted, with no screening by free carriers or by a nearby defect of the other sign. The initial-state part is from the Kohn–Sham core level in the ground state, and the screening part is the rest, which is negative where the electrons screen the hole better than at the reference. The final state is the one that an SCF with a closed shell reached, and there are no satellites, widths or intensities. Few atoms lie beside a dilute defect, so a shift doesn't show that its peak could be seen. A small v is a vacancy.", "lab_check": "This method missed its lab check, whose mark was a mean miss of 25%. On 36 shifts of a host's atom with one or two known bonds changed, r²SCAN's mean miss was 0.63 eV, or 56% of the measured shifts' mean size (59% in HSE06 and 52% in PBEsol). Of the 34 that were measured at 0.3 eV or more, it gave 33 the right sign and 1 almost no shift, but it gave the smaller shift of Si–H in silicon the wrong sign. All are lines of O, C, Si, Ge or As, so no metal's line was checked, and none was measured at a lone defect in a bulk crystal. They are of the same bond at a surface, at an interface or in a film, where its strain, screening and charge differ. Our shift was too large in 13 of the 14 where our defect was charged (mostly O–H), and too small in 15 of the 22 where it was neutral. On 6 shifts between two forms of a guest, mostly in heavily doped or implanted samples, r²SCAN's mean miss was 2.55 eV (89%), with every sign right. Most of that miss is from two shifts in SiO₂ between forms of opposite charge, which it made about 2.5 times too large.", "known_error": "In our tests in r²SCAN, a cell about twice as large moved 35 shifts at 16 charged defects by a mean 0.02 eV (1.5% of their mean size) and at most 0.08, and 12 shifts at 6 neutral ones by a mean 0.04 eV (6%) and at most 0.15, at a deep defect in silicon. A cutoff of 600 eV with harder PAW files for the light elements moved 20 shifts by a mean 0.01 eV (0.7%). Like atoms' core levels in the perfect cells differ by up to 0.04 eV, and mostly by under 0.01, so a shift of under 0.1 eV means little. Searching 61 defects again, with three times the random moves, found a lower state at 7 of their 183 stable charges (4%).", "notes": ["H has no core level.", "In our tests on a few gas molecules, the frozen core of this PAW file for Al put two Al 2p shifts a mean 0.15 eV (12%) off all-electron ΔSCF's in PySCF."], "lines": [{"line": "Ga 2p", "atom": "Ga2", "which": "the defect's own Ga", "neighbours_in_r²SCAN": "4 N at 1.93 to 1.95 Å", "Bader_charge_in_r²SCAN_e": 1.61, "against": "the line of Ga_Al(0) in the same crystal", "shift_eV": {"r²SCAN": 0.49, "HSE06": 0.49, "PBEsol": 0.48}, "agreement_between_methods": "The three methods agree on the sign. They span 0.01 eV, or 2% of their mean size.", "parts_in_r²SCAN_eV": {"initial_state": 0.48, "screening": 0.01}, "alignment_and_images_included_in_r²SCAN_eV": 0.38, "reference_sites_in_r²SCAN": [{"neighbours": "4 N at 1.94 to 1.95 Å", "Bader_charge_e": 1.6}]}, {"line": "N 1s", "atom": "N3", "which": "an N that is bonded to H, and is on or near a site of its own, 1.0 Å from the nearest part of the defect", "neighbours_in_r²SCAN": "1 H at 1.01 Å, 2 Al at 1.89 Å and 1 Ga at 1.95 Å", "Bader_charge_in_r²SCAN_e": -1.78, "against": "the line of N in the perfect crystal", "shift_eV": {"r²SCAN": 1.61, "HSE06": 1.6, "PBEsol": 1.49}, "agreement_between_methods": "The three methods agree on the sign. They span 0.12 eV, or 8% of their mean size.", "parts_in_r²SCAN_eV": {"initial_state": 1.44, "screening": 0.17}, "alignment_and_images_included_in_r²SCAN_eV": 0.39, "reference_sites_in_r²SCAN": [{"neighbours": "4 Al at 1.89 to 1.90 Å", "Bader_charge_e": -2.41}]}, {"line": "Al 2p", "atom": "Al7", "which": "the Al whose bonds the defect changes most, or one of several such, which is on or near a site of its own, 2.0 Å from the nearest part of the defect", "neighbours_in_r²SCAN": "4 N at 1.83 to 2.09 Å and 3 Al at 2.58 to 2.59 Å", "Bader_charge_in_r²SCAN_e": 2.4, "against": "the line of Al in the perfect crystal", "shift_eV": {"r²SCAN": 0.91, "HSE06": 0.94, "PBEsol": 0.87}, "agreement_between_methods": "The three methods agree on the sign. They span 0.07 eV, or 8% of their mean size.", "parts_in_r²SCAN_eV": {"initial_state": 0.95, "screening": -0.04}, "alignment_and_images_included_in_r²SCAN_eV": 0.38, "reference_sites_in_r²SCAN": [{"neighbours": "4 N at 1.89 to 1.90 Å", "Bader_charge_e": 2.41}]}], "structure_in_r²SCAN": {"shape": "One H lies between the sites, with 1 N at 1.01 Å. One Ga lies on a 4-fold site of Al, with 4 N at 1.93 to 1.95 Å and 1 H at 2.41 Å. Those two atoms are 2.41 Å apart. Of the host's other atoms, these have drawn together: N–Al from 3.08 to 2.09 Å. Of the host's other atoms, these have drawn apart: Al–N from 1.90 to 2.97 Å.", "largest_force_eV_per_Å": 0.02, "triplet_above_the_closed_shell_at_this_structure_and_k_point_eV": 5.55, "nearest_and_most_shifted_atoms": {"columns": "atom, x, y and z (Å from the defect's middle), Bader charge (e), and initial-state shift (eV; Al 2p, Ga 2p and N 1s) from its own site in the perfect crystal, or for one of the defect's own atoms from its reference", "rows": ["H1 0.831 0.499 -0.716 +0.27 –", "Ga2 -0.831 -0.499 0.716 +1.61 +0.48", "N3 0.815 0.456 0.295 -1.78 +1.44", "N4 -2.371 0.446 0.043 -2.20 +0.61", "N5 -0.782 -2.307 0.042 -2.20 +0.62", "N6 -0.789 -0.474 2.652 -2.21 +0.53", "Al7 0.762 0.418 -2.670 +2.40 +0.95", "Al8 0.771 2.290 0.736 +2.41 +0.37", "Al9 2.381 -0.502 0.726 +2.42 +0.38", "N10 0.767 2.247 -2.490 -2.40 +0.63", "N11 2.347 -0.491 -2.494 -2.40 +0.62", "N12 -0.820 -0.493 -2.495 -2.40 +0.63", "Al13 -0.781 -2.276 3.179 +2.41 +0.26", "Al14 -2.347 0.435 3.181 +2.41 +0.25", "Al15 -2.342 -3.173 0.655 +2.41 +0.29", "Al16 -3.904 -0.466 0.657 +2.41 +0.28", "N17 0.766 0.422 -4.761 -2.46 +1.38", "Al18 0.767 2.340 -4.404 +2.41 +0.64", "Al19 2.425 -0.537 -4.406 +2.41 +0.63", "Al20 -0.894 -0.537 -4.409 +2.41 +0.65"]}, "references": {"Ga_Al(0)": "One Ga lies on a 4-fold site of Al, with 4 N at 1.94 to 1.95 Å."}, "primitive_cell_Å": ["3.1071 0.0000 0.0000", "-1.5536 2.6908 0.0000", "0.0000 0.0000 4.9789"], "supercell_matrix": [[-4, 0, 0], [1, -2, 2], [2, 5, 0]], "nearest_image_Å": 12.4}, "run_times": ["r²SCAN relaxation in VASP, with core levels and a triplet's single point, 2 runs (160 to 161 atoms): 559 to 936 s each on 16 vCPUs (AMD EPYC, Intel Xeon).", "r²SCAN relaxation of the perfect cell in VASP, with core levels (160 atoms): 212 s on 16 vCPUs (AMD EPYC).", "r²SCAN single point in VASP, and its Bader charges in critic2, 3 runs (160 to 161 atoms): 286 to 478 s each on 16 vCPUs (AMD EPYC).", "r²SCAN single points without a core hole and with each, in VASP, from a semilocal warm-up, 4 runs (160 to 161 atoms): 349 to 607 s each on 16 vCPUs (AMD EPYC, Intel Xeon).", "HSE06 single point without a core hole, in VASP, from a semilocal warm-up, 3 runs (160 to 161 atoms): 448 to 705 s each on 16 vCPUs (AMD EPYC, Intel Xeon).", "HSE06 single point with a core hole, in VASP, from a semilocal warm-up, 6 runs (160 to 161 atoms): 332 to 748 s each on 16 vCPUs (AMD EPYC, Intel Xeon).", "PBEsol single points without a core hole and with each, in VASP, from a semilocal warm-up, 4 runs (160 to 161 atoms): 110 to 1,203 s each on 16 vCPUs (AMD EPYC).", "PBEsol single point without a core hole, in VASP, from a semilocal warm-up (160 atoms): 184 s on 16 vCPUs (AMD EPYC)."]}